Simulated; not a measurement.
{"formula": "Y2ZnS4", "space_group": "Pnma", "property": "surface energy and band edges", "of": {"face": "(1 2 1)", "termination": "half a plane of S, with S at 0.62 Å, half a plane of S at 0.82 Å and S at 1.06 Å beneath it as cut"}, "method": {"name": "r²SCAN on a slab, with HSE06 for the band edges that are marked so", "program": "dft", "known_error": "In our tests on ten faces, ionisation energies were on average 0.4 eV off in HSE06 and 0.8 in r²SCAN, and up to 1.1 and 1.7 too low (MgO), and seven faces' affinities 0.3 and 0.4 eV off on average, and up to 0.9 and 1.2; the surface energy is untested."}, "notes": ["The band edges are the crystal's own, and leave out the face's states in the gap.", "The cut isn't flat, but goes round some atoms.", "The cut breaks 7.7 Y–S (2.72 to 2.78 Å) and 2.9 Zn–S (2.28 to 2.36 Å) bonds per nm², for the two new faces together.", "The slab is bare and stoichiometric. A learned potential (PET-OMat) chose its cut and starting positions, from which r²SCAN relaxed it, with its middle held. A reconstruction may have been missed.", "The remaining notes are on the crystal's structure and ground state.", "The gap in r²SCAN is typically 20 to 30% too narrow, by our tests."], "caution": "The crystal's structure or ground state is in some doubt; see the notes after the results.", "structure": {"cell": {"a": 13.518, "b": 7.892, "c": 6.306}, "sites": [["Y", "4a", 0, 0, 0], ["Y", "4c", 0.2336, 0.25, 0.4947], ["Zn", "4c", 0.4081, 0.25, 0.912], ["S", "4c", 0.0687, 0.25, 0.7414], ["S", "4c", 0.4096, 0.25, 0.2738], ["S", "8d", 0.1679, 0.5158, 0.2463]], "relaxed_in": "r²SCAN", "starting_structure": "a calculated one from the Materials Project", "slab": {"atoms": 168, "thickness_A": 19.5, "surface_cell": {"a": 14.88, "b": 14.92, "gamma": 69.0}}}, "values": {"surface_energy_J_per_m2": 0.76, "ionisation_energy_eV": 6.64, "electron_affinity_eV": 3.87, "ionisation_energy_hse06_eV": 7.04, "electron_affinity_hse06_eV": 3.66, "gap_at_face_eV": 2.22, "filled_surface_states_above_valence_top_eV": 0.55, "tensile_surface_stress_averaged_over_directions_N_per_m": 0.2, "outer_atoms_move_out_from_slab_middle_A": {"S": -0.08}}, "ground_state": {"method": "r²SCAN", "program": "dft", "energy_above_hull_meV_per_atom": 17, "magnetic_order": "none"}, "notes_on_the_results": {"notes": ["Another cut of this face gives 0.71 J/m².", "The remaining notes are on the crystal's structure and ground state.", "Learned potentials relaxed some other structures of this formula and put them higher, and DFT didn't calculate them, so one may still be lower."]}, "run_times": {"this_property": ["The learned potential PET-OMat, first guess at the structure, which DFT may not use (28 atoms): 9 s on 4 vCPUs (Intel Xeon).", "The learned potential PET-OMat, screening and relaxations of candidate slabs, 4 runs (at most 128 atoms): from 71 s (1 face) to 13 min (13 faces) on 16 vCPUs, summing to 17 min.", "r²SCAN relaxation in a fixed cell, 8 runs (cell with vacuum): from 25 s (28 atoms, 9 k-points, 5 steps) to 2.5 min (168 atoms, 4 k-points, 6 steps) on 16 vCPUs, summing to 9.1 min.", "r²SCAN single point, 9 runs (cell with vacuum): from 18 s (56 atoms, 12 k-points) to 2.1 min (168 atoms, 4 k-points) on 16 vCPUs, summing to 8.1 min.", "r²SCAN single point, 5 runs: from 32 s (28 atoms, 24 k-points) to 71 s (28 atoms, 12 k-points, cell with vacuum) on 4 vCPUs (Intel Xeon), summing to 3.6 min.", "r²SCAN single point (28 atoms, 32 k-points): 33 s on 4 vCPUs (Intel Xeon 6975P-C).", "r²SCAN single point with band energies, 4 runs (cell with vacuum): from 2.0 min (56 atoms, 12 k-points, bands at 16 k-points) to 9.7 min (168 atoms, 4 k-points, bands at 14 k-points) on 16 vCPUs (Intel Xeon), summing to 23 min.", "r²SCAN single point with band energies (28 atoms, 18 k-points, bands at 1 k-point): 31 s on 4 vCPUs (Intel Xeon).", "HSE06 single point (28 atoms, 18 k-points): 22 s on 32 vCPUs (AMD EPYC).", "HSE06 single point, 4 runs (cell with vacuum): from 49 s (56 atoms, 2 k-points) to 3.3 min (112 atoms, 1 k-point) on 16 vCPUs (Intel Xeon), summing to 8.5 min.", "Together these used 18 vCPU-hours.", "These runs were for 4 cuts of its faces together."]}}